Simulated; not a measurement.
{"formula": "K2Rh2NpS6", "space_group": "C2/m", "property": "electric field gradients and quadrupole couplings", "method": {"name": "r²SCAN", "program": "dft", "known_error": "In our tests on 74 crystals, none a known magnet or with a U, 83 quadrupole couplings lay typically 10% from the measured ones, but small ones can be far off, and in four salts with nearly degenerate d orbitals Fe's Mössbauer splittings were mostly 1.6 to 3 times too large."}, "notes": ["The gradients are for atoms at rest. Vzz is the tensor's principal value of largest size. A coupling is the size of eQVzz/h, for the isotope's tabulated quadrupole moment Q (Stone, IAEA, INDC(NDS)-0833, 2021). A site's number counts its element's sites in the structure's order.", "Spin–orbit coupling is left out, which can move the gradients at and beside Np. In our tests it moved some heavy elements' by next to nothing, and Bi's in Bi₂Se₃ by over half.", "The gradients are those of the magnetic state, whose order, uneven filling of the orbitals or slight distortion can give a site a gradient or an asymmetry that the structure's symmetry forbids. Where it makes a site's atoms differ, the largest is given. An NQR line leaves out the hyperfine field of that order, which would split it.", "The remaining notes are on the crystal's structure and ground state.", "A partly filled 5f shell has several states in r²SCAN, and a calculation can end in one that is up to 0.1 eV per atom above the lowest, with another gap and another ranking of the magnetic orders.", "The ground state's moments on neptunium are the spins alone, without the orbital moments that spin–orbit coupling brings. The real moments on neptunium, and their order, may be quite different, or they may vanish.", "r²SCAN puts the filled 5f levels of neptunium too high and the empty ones too low, so the real gap may be much wider than r²SCAN's.", "r²SCAN can choose the wrong magnetic order, or give one to a crystal that really has none."], "caution": "The crystal's structure or ground state is in some doubt; see the notes after the results.", "structure": {"cell": {"a": 6.164, "b": 10.93, "c": 7.802, "beta": 104.31}, "sites": [["K", "4g", 0, 0.1588, 0], ["Rh", "4h", 0, 0.3339, 0.5], ["Np", "2c", 0, 0, 0.5], ["S", "4i", 0.3126, 0, 0.3143], ["S", "8j", 0.2382, 0.184, 0.6822]], "relaxed_in": "r²SCAN", "starting_structure": "a calculated one from the Alexandria database"}, "values": {"sites": {"K": {"Vzz_1e21_V_per_m2": -3.21, "asymmetry": 0.18, "Vzz_axis": "at 37° to its shortest bond (to S)", "isotope": "39K", "quadrupole_coupling_size_MHz": 4.68, "highest_NQR_line_MHz": 2.35}, "Rh": {"Vzz_1e21_V_per_m2": -1.3, "asymmetry": 0.22}, "Np": {"Vzz_1e21_V_per_m2": null}, "S1": {"Vzz_1e21_V_per_m2": -10.3, "asymmetry": 0.33, "isotope": "33S", "quadrupole_coupling_size_MHz": 17.3, "highest_NQR_line_MHz": 8.83}, "S2": {"Vzz_1e21_V_per_m2": -10.8, "asymmetry": 0.32, "isotope": "33S", "quadrupole_coupling_size_MHz": 18.1, "highest_NQR_line_MHz": 9.19}}}, "ground_state": {"method": "r²SCAN", "program": "dft", "energy_above_hull_meV_per_atom": null, "magnetic_order": "antiferromagnetic", "kind_of_order_is_decided_in_this_method": false}, "notes_on_the_results": {"notes": ["In 10²¹ V/m², Vzz comes out as +17.0 (asymmetry 0.14) at Np. That isn't given as a value, since the f shell may be partly filled, and this calculation can't be relied on for which of its orbitals are filled.", "The remaining notes are on the crystal's structure and ground state.", "The magnetic order is undecided, since the states that were compared may fill their orbitals differently.", "The gap can differ in other magnetic orders that lie close in energy.", "The f electrons can settle in several states here, and a plain start needn't reach the lowest. So after a first relaxation and search of the magnetic orders, the DFT code searched for it, on coarse settings and with no symmetry imposed. The r²SCAN structure and order were then found again, starting from that search's orbitals. A lower state may still exist, as in a larger cell. The crystal isn't compared with competing phases, since their orbitals weren't searched in that way. The ground state wasn't run with spin–orbit coupling."]}, "run_times": {"this_property": ["r²SCAN single point with electric field gradients (22 atoms, 80 k-points, spin-polarised): 4.0 min on 4 vCPUs (Intel Xeon)."]}}